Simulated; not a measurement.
{"formula": "Mn2TaTe3", "space_group": "P2_1/m", "property": "relaxed structure and formation energy", "method": {"name": "r²SCAN+rVV10", "program": "dft", "known_error": "On layered crystals in our tests, it missed measured formation enthalpies by 0.08 eV per atom and volumes by 1.9% on average. Its competing phases and elements may have used any of our builds. Put on one zero, their energies agreed within 0.13 meV per atom in nine of ten, but about one magnetic run in fifty ended in another state."}, "notes": ["The values with spin–orbit coupling rest on a further run, with no atom moved and the spins started along c. All the others leave it out.", "The hull is built from a list of measured and predicted phases of these elements, in the same method. Most of those were relaxed by a learned potential and then loosely by DFT, which in a few left the potential's cell as it was.", "In our tests the cohesive energies of 22 transition metals missed by 0.4 eV per atom on average, and a compound carries its elements' errors in proportion.", "The states at the Fermi level are averaged over about 0.1 eV.", "A label such as Mn1 counts that element's sites, in the structure's order.", "The formation energy is relative to antiferromagnetic δ-Mn (lower in r²SCAN+rVV10 than its usual form), bcc Ta and trigonal Te.", "Our list of phases has no other structure of this formula, so none was compared.", "The magnetic orders were compared without spin–orbit coupling, which is strong on Ta, and can change which is lowest.", "r²SCAN+rVV10 can give a metal moments that are too large, or that the real one lacks, and can choose the wrong order.", "r²SCAN's large moments on Mn made several metals' volumes over 5% too large in our tests."], "structure": {"cell": {"a": 7.779, "b": 3.832, "c": 10.537, "beta": 103.51}, "sites": [["Mn", "2e", 0.0536, 0.25, 0.4243], ["Mn", "2e", 0.6149, 0.25, 0.0873], ["Ta", "2e", 0.2021, 0.25, 0.702], ["Te", "2e", 0.5664, 0.25, 0.8251], ["Te", "2e", 0.7059, 0.25, 0.4772], ["Te", "2e", 0.9639, 0.25, 0.166]], "relaxed_in": "r²SCAN+rVV10", "before_relaxation": {"source": "a calculated one from the Alexandria database", "space_group": "P2_1/m", "cell": {"a": 8.078, "b": 3.737, "c": 10.71, "beta": 107.7}, "sites": [["Mn", "2e", 0.0314, 0.25, 0.4346], ["Mn", "2e", 0.6161, 0.25, 0.0916], ["Ta", "2e", 0.2035, 0.25, 0.6988], ["Te", "2e", 0.5652, 0.25, 0.8289], ["Te", "2e", 0.7235, 0.25, 0.4896], ["Te", "2e", 0.9594, 0.25, 0.1773]]}}, "values": {"formation_energy_eV_per_atom": -0.369, "energy_above_hull_meV_per_atom": 137, "cohesive_energy_eV_per_atom": 4.16, "band_gap_eV": 0.0, "states_at_fermi_level_per_eV_per_atom": 0.27, "unenhanced_sommerfeld_coefficient_mJ_per_K2_per_mol_of_atoms": 0.64, "density_g_per_cm3": 7.33, "volume_Å3_per_atom": 25.45, "magnetic_order": "antiferromagnetic", "kind_of_order_is_decided_in_this_method": true, "net_moment_μB_per_formula_unit": 0.0, "formation_energy_with_spin_orbit_eV_per_atom": -0.362, "band_gap_with_spin_orbit_eV": 0.0, "states_at_fermi_level_with_spin_orbit_per_eV_per_atom": 0.27, "dimensions_of_bonding": 2, "is_polar": false, "nearest_neighbours_Å": {"Mn–Te": 2.65, "Ta–Te": 2.83}, "neighbours": {"Mn1": "4 Te (1 at 2.65, 2 at 2.71 and 1 at 2.89 Å), 2 Mn at 2.74 Å and 3 Ta (2 at 2.86 and 1 at 2.88 Å) [MnTe₄ tetrahedron, angles 90 to 121°]", "Mn2": "4 Te (1 at 2.65, 2 at 2.67 and 1 at 2.70 Å), 2 Mn at 2.95 Å and 2 Ta at 3.02 Å [MnTe₄ tetrahedron, angles 92 to 119°]", "Ta": "5 Te (1 at 2.83, 2 at 2.85 and 2 at 2.89 Å) and 5 Mn (2 at 2.86, 1 at 2.88 and 2 at 3.02 Å)", "Te1": "3 Mn (2 at 2.67 and 1 at 2.70 Å) and 1 Ta at 2.83 Å", "Te2": "3 Mn (2 at 2.71 and 1 at 2.89 Å) and 2 Ta at 2.89 Å", "Te3": "2 Mn at 2.65 Å and 2 Ta at 2.85 Å"}, "shortest_distances_of_other_pairs_Å": {"Ta–Ta": 3.83}, "lowest_mixture_of_other_formulas": [{"formula": "MnTe", "space_group": "P4/nmm", "share_of_atoms": 0.611, "formation_energy_eV_per_atom": -0.568, "structure_is_from": "our own calculations"}, {"formula": "MnTa4Te4", "space_group": "Pbam", "share_of_atoms": 0.25, "formation_energy_eV_per_atom": -0.404, "structure_is_by_analogy": true}, {"formula": "Ta2Te3", "space_group": "C2/m", "share_of_atoms": 0.139, "formation_energy_eV_per_atom": -0.417, "structure_is_from": "the Materials Project"}], "energy_above_that_mixture_meV_per_atom": 137}, "notes_on_the_results": {"notes": ["DFT reaches this structure both by itself and after a learned potential has taken the relaxation's first steps. No distortion of lower symmetry was looked for, except any that an order of spins or orbitals brings, so the crystal may be unstable against one.", "Through its 4 Te, Mn1 shares edges with 2 Mn and 3 Ta, and corners with 3 Mn (Mn–Te–Mn 90 to 109°) and 2 Ta. Through its 4 Te, Mn2 shares edges with 2 Mn and 2 Ta, and corners with 3 Mn (Mn–Te–Mn 92 to 109°) and 1 Ta. Through its 5 Te, Ta shares edges with 5 Mn and 2 Ta, and corners with 3 Mn.", "The strongest bonds, judged by their lengths, form layers, and the shortest contact between those is Te–Te at 3.86 Å.", "The MnTe in the mixture lies 12 meV per atom below its usual form, which is in space group P6_3/mmc (COD 1537607).", "It has no gap, as the valence and conduction bands overlap, by at least 0.23 eV.", "With spin–orbit coupling it has no gap, as the valence and conduction bands overlap by at least 0.22 eV. Without it there is none, as they overlap by at least 0.23 eV. The two overlaps come from different k-points, so a change in them needn't all be the coupling's."]}, "run_times": {"relaxation_and_ground_state": ["The learned potential PET-OMat, first guess at the structure, which DFT may not use (12 atoms): 8 s on 4 vCPUs (AMD EPYC).", "r²SCAN+rVV10 single point, 2 runs (12 atoms, spin-polarised): 2.1 min (36 k-points) and 2.6 min (40 k-points) on 4 vCPUs (Intel Xeon).", "r²SCAN+rVV10 single point (12 atoms, 120 k-points, spin-polarised, light settings): 36 s on 16 vCPUs (Intel Xeon).", "r²SCAN+rVV10 relaxation, 9 runs (spin-polarised): from 14 s (12 atoms, 48 k-points, 2 steps) to 3.8 min (24 atoms, 168 k-points, 6 steps) on 16 vCPUs, summing to 13 min.", "r²SCAN+rVV10 single point, 30 runs (spin-polarised, light settings): from 12 s to 58 s (both of those: 24 atoms, 60 k-points) on 16 vCPUs, summing to 15 min.", "r²SCAN+rVV10 single point with band energies, 3 runs (24 atoms, 168 k-points, spin-polarised): from 79 s (bands at 15 k-points) to 5.5 min (bands at 146 k-points) on 16 vCPUs (Intel Xeon), summing to 8.7 min.", "r²SCAN+rVV10 single point with density of states (24 atoms, 30 k-points, 240-point k-mesh for the density of states, spin-polarised): 97 s on 16 vCPUs (Intel Xeon).", "r²SCAN+rVV10+SOC single point with density of states (24 atoms, 30 k-points, 240-point k-mesh for the density of states): 4.0 min on 16 vCPUs (Intel Xeon).", "r²SCAN+rVV10+SOC single point with band energies (24 atoms, 30 k-points, bands at 13 k-points): 2.6 min on 16 vCPUs (Intel Xeon).", "Together these used 12 vCPU-hours."]}}